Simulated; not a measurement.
{"formula": "Ag2TeO4", "space_group": "Fddd", "property": "plasma frequency and Fermi velocity", "method": {"name": "r²SCAN", "program": "The DFT code and BoltzTraP2 26.3.1", "known_error": "In our tests on 28 metals, its plasma frequencies missed the measured ones by 13% in the median and were mostly too high, most of all in the magnets Fe and FeSn, at 1.7 and 2.6 times the measured."}, "notes": ["BoltzTraP2 interpolated the bands from 784 irreducible k-points. The sums over the Fermi surface are at 300 K, without spin–orbit coupling. The plasma frequency is Drude's, unscreened. All electrons are taken to have one mean free path λ, which isn't calculated. Correlations that make electrons heavier are left out.", "The remaining notes are on the crystal's structure and ground state.", "The crystal's relaxation began in space group C2/c with 14 atoms in the primitive cell, and ended within 0.03 Å of the higher symmetry of space group Fddd.", "A real form can lie above another if it is made at high pressure or temperature. DFT can also misrank two forms, as r²SCAN puts rutile above anatase, and hcp Co above bcc.", "r²SCAN puts Cu's and Ag's filled d levels too high, so such a compound's gap is typically 0.8 to 1.5 eV too narrow, and can close."], "caution": "Some of these results are doubtful; see the notes after them.", "structure": {"origin_choice": 2, "cell": {"a": 6.515, "b": 10.225, "c": 12.964}, "sites": [["Ag", "16f", 0.125, 0.4704, 0.125], ["Te", "8a", 0.125, 0.125, 0.125], ["O", "32h", 0.0337, 0.2656, 0.4538]], "relaxed_in": "r²SCAN", "starting_structure": "a calculated one from the Materials Project"}, "values": {"plasma_frequency_eV": 0.42, "rms_fermi_velocity_1e5_m_per_s": 1.78, "resistivity_times_mean_free_path_1e-16_ohm_m2": 749, "lowest_plasma_frequency_eV": 0.35, "highest_plasma_frequency_eV": 0.49, "resistivity_times_mean_free_path_along_best_axis_1e-16_ohm_m2": 474, "resistivity_times_mean_free_path_along_worst_axis_1e-16_ohm_m2": null}, "ground_state": {"method": "r²SCAN", "program": "dft", "energy_above_hull_meV_per_atom": 120, "magnetic_order": "none"}, "notes_on_the_results": {"notes": ["The plasma frequency is 0.49 eV along c, 0.39 along a and 0.35 along b, with a root mean square of 0.42. On their own k-mesh, these sums have 0.032 states per eV and atom at the Fermi level.", "The resistivity times λ is 474 × 10⁻¹⁶ Ω m² along c, 894 along a and 1300 along b, with a harmonic mean of 749. A product of over 999 isn't given as a value, since it is only rough, and the k-mesh's noise can make it far too low.", "In this method it has few carriers, whose number rests on a slight overlap of the bands, so these figures are only rough.", "The remaining notes are on the crystal's structure and ground state.", "The crystal lies 120 meV per atom above another structure of this formula, one from the Materials Project in space group C2/c."]}, "run_times": {"this_property": ["r²SCAN single point with band energies, 5 runs (14 atoms, 192 k-points): from 14 s (bands at 109 k-points) to 43 s (bands at 784 k-points) on 16 vCPUs (Intel Xeon), summing to 2.6 min.", "BoltzTraP2, band interpolation and Boltzmann transport, 3 runs (14 atoms, 5 bands): from 2 s (109 irreducible k-points) to 5 s (300 irreducible k-points) on 4 vCPUs (AMD EPYC), summing to 11 s.", "Together these used 43 vCPU-minutes."]}}